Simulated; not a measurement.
{"formula": "Ti6Pb2O", "space_group": "P-3m1", "property": "phonon-limited electrical resistivity", "method": {"name": "An attempt at harmonic phonons and their coupling to each spin's electrons by linear response in PBEsol, without spin–orbit coupling", "program": "dft", "known_error": "It leaves out magnons and disorder of the spins, and in our tests it gave 0.24 to 0.79 times the measured resistivities of seven magnets that are ordered at 300 K, and Fe's current a polarisation of 21%, against 77% measured in a film (arXiv:2412.20531)."}, "notes": ["It's in PBEsol since we don't run r²SCAN's linear response on magnets."], "caution": "The crystal's structure or ground state is in some doubt; see the notes after the results.", "structure": {"cell": {"a": 5.992, "c": 4.808}, "sites": [["Ti", "6i", 0.1612, 0.8388, 0.2655], ["Pb", "2d", "1/3", "2/3", 0.7626], ["O", "1a", 0, 0, 0]], "relaxed_in": "r²SCAN", "starting_structure": "a calculated one from the Open Quantum Materials Database"}, "values": {"resistivity_300K_microohm_cm": null}, "ground_state": {"method": "r²SCAN", "program": "dft", "energy_above_hull_meV_per_atom": 0, "magnetic_order": "antiferromagnetic", "kind_of_order_is_decided_in_this_method": false}, "notes_on_the_results": {"notes": ["No value is given. PBEsol loses its moments, so the response would be of another state than the ground state's. Either state may be the real one.", "The remaining notes are on the crystal's structure and ground state.", "The magnetic order is undecided, since the lowest states are too close to rank with confidence. DFT often gives a metal weak moments that the real one lacks, so this one's may not be real.", "In its magnetic order, a distortion strains the crystal by up to 0.4% and shifts atoms by up to 0.03 Å, which is averaged out in the structure that is given."]}, "run_times": {"this_property": ["PBEsol single point (9 atoms, 72 k-points, spin-polarised): 10 s on 4 vCPUs (Intel Xeon 6975P-C).", "PBEsol single point (9 atoms, 672 k-points, spin-polarised): 22 s on 16 vCPUs (AMD EPYC).", "PBEsol relaxation, 2 runs (9 atoms): 10 s (240 k-points, 8 steps) and 13 s (672 k-points, 3 steps) on 16 vCPUs (AMD EPYC).", "Together these used 13 vCPU-minutes."]}}